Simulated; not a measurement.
{"formula": "BiAl(BO3)2", "space_group": "C2", "property": "surface energy and band edges", "of": {"face": "(0 0 1)", "termination": "half a plane of Bi, with O at 0.77 Å beneath it as cut"}, "method": {"name": "r²SCAN on a slab, with HSE06 for the band edges that are marked so", "program": "dft", "known_error": "In our tests on ten faces, ionisation energies were on average 0.4 eV off in HSE06 and 0.8 in r²SCAN, and up to 1.1 and 1.7 too low (MgO), and seven faces' affinities 0.3 and 0.4 eV off on average, and up to 0.9 and 1.2; the surface energy is untested."}, "notes": ["The band edges are the crystal's own, and leave out the face's states in the gap.", "The cut leaves half of one plane on each side, and a face that ends in a whole plane can have very different values.", "The slab is bare and stoichiometric. A learned potential (PET-OMat) chose its cut and starting positions, from which r²SCAN relaxed it, with its middle held. A reconstruction may have been missed.", "The remaining notes are on the crystal's structure and ground state.", "With spin–orbit coupling a gap in r²SCAN is usually too narrow, so it needn't be nearer the real one than the gap without."], "caution": "Some of these results are doubtful; see the notes after them.", "structure": {"cell": {"a": 7.521, "b": 5.416, "c": 6.883, "beta": 105.89}, "sites": [["Bi", "2a", 0, 0, 0], ["Al", "2b", 0, 0.7325, 0.5], ["B", "4c", 0.2474, 0.5785, 0.2807], ["O", "4c", 0.1011, 0.9245, 0.7102], ["O", "4c", 0.1571, 0.5525, 0.4228], ["O", "4c", 0.2059, 0.7332, 0.1169]], "relaxed_in": "r²SCAN", "starting_structure": "a calculated one, made by putting other elements into a structure from the Materials Project or the Crystallography Open Database and relaxing it with the learned potential PET-OMat", "slab": {"atoms": 80, "thickness_A": 26.5, "surface_cell": {"a": 5.42, "b": 7.52, "gamma": 90.0}}}, "values": {"surface_energy_J_per_m2": 0.93, "ionisation_energy_eV": 5.7, "electron_affinity_eV": 1.06, "ionisation_energy_hse06_eV": 6.27, "electron_affinity_hse06_eV": 0.72, "gap_at_face_eV": 3.57, "empty_surface_states_below_conduction_bottom_eV": 1.07, "tensile_surface_stress_averaged_over_directions_N_per_m": 0.2, "outer_atoms_move_out_from_slab_middle_A": {"Bi": -0.85}}, "ground_state": {"method": "r²SCAN", "program": "dft", "energy_above_hull_meV_per_atom": 26, "magnetic_order": "none"}, "notes_on_the_results": {"notes": ["Relaxing moves O atoms by up to 1.4 Å, so the values are of a face that has rearranged, and may no longer end as it was cut.", "The cut breaks 9.8 Bi–O (2.11 to 2.36 Å) bonds per nm², besides 4.9 Bi–O (2.85 Å) contacts, for the two new faces together.", "The values leave out spin–orbit coupling, which takes the crystal's gap from 4.64 to 4.28 eV, and can move both band edges.", "The remaining notes are on the crystal's structure and ground state.", "Without spin–orbit coupling, a wide gap in r²SCAN of an oxide of Bi is typically within about 10% of the measured edge of absorption."]}, "run_times": {"this_property": ["The learned potential PET-OMat, first guess at the structure, which DFT may not use (10 atoms): 13 s on 4 vCPUs (Intel Xeon).", "The learned potential PET-OMat, screening and relaxations of candidate slabs, 5 runs (at most 128 atoms): from 2.3 min (1 face) to 7.7 min (12 faces) on 16 vCPUs, summing to 20 min.", "r²SCAN single point, 10 runs: from 11 s (60 atoms, 6 k-points, cell with vacuum) to 2.2 min (50 atoms, 96 k-points, cell with vacuum) on 16 vCPUs, summing to 6.4 min.", "r²SCAN single point, 4 runs: from 7 s (10 atoms, 90 k-points) to 57 s (60 atoms, 12 k-points, cell with vacuum) on 4 vCPUs, summing to 1.8 min.", "r²SCAN single point, 5 runs: from 7 s (10 atoms, 120 k-points) to 79 s (50 atoms, 12 k-points, cell with vacuum) on 4 vCPUs, summing to 2.0 min.", "r²SCAN relaxation in a fixed cell, 5 runs (cell with vacuum): from 23 s (50 atoms, 6 k-points, 8 steps) to 68 s (70 atoms, 6 k-points, 8 steps) on 16 vCPUs, summing to 3.2 min.", "r²SCAN single point with band energies, 3 runs (12 k-points, bands at 22 k-points, cell with vacuum): from 37 s to 2.0 min (both of those: 70 atoms) on 16 vCPUs, summing to 3.6 min.", "r²SCAN single point with band energies, 2 runs (10 atoms, 48 k-points, bands at 1 k-point): 4 s each on 4 vCPUs (AMD EPYC).", "HSE06 single point with band energies (10 atoms, 48 k-points, bands at 3 k-points): 8 s on 16 vCPUs (AMD EPYC).", "HSE06 single point, 3 runs (6 k-points, cell with vacuum): from 48 s (60 atoms) to 59 s (50 atoms) on 16 vCPUs (AMD EPYC), summing to 2.8 min.", "r²SCAN relaxation in a fixed cell (50 atoms, 6 k-points, cell with vacuum, 8 steps): 2.6 min on 4 vCPUs (Intel Xeon Platinum 8488C).", "Together these used 10 vCPU-hours.", "These runs were for 6 cuts of its faces together."]}}